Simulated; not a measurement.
{"formula": "MgIr6Si4", "space_group": "P-6m2", "property": "relaxed structure and formation energy", "method": {"name": "r²SCAN", "program": "our DFT code", "known_error": "On alloys and other crystals with few anions or none in our tests, it missed measured formation enthalpies by 0.05 eV per atom and volumes by 1.5% on average. Its competing phases and elements may have used any of our builds. Put on one zero, their energies agreed within 0.13 meV per atom in nine of ten, but about one magnetic run in fifty ended in another state."}, "notes": ["A learned potential took the relaxation's first steps, and DFT finished it. No distortion of lower symmetry was looked for, except any that an order of spins or orbitals brings, so the crystal may be unstable against one.", "The values with spin–orbit coupling rest on a further run, with no atom moved. All the others leave it out. In our tests on six compounds, our DFT code and VASP differed by 0.01 eV per atom on average in the coupling's effect on the formation energy.", "The hull is built from a list of measured and predicted phases of these elements, in the same method. Most of those were relaxed by a learned potential and then loosely by DFT, which in a few left the potential's cell as it was.", "In our tests the cohesive energies of 22 transition metals missed by 0.4 eV per atom on average, and a compound carries its elements' errors in proportion.", "The states at the Fermi level are averaged over about 0.1 eV.", "A label such as Ir1 counts that element's sites, in the structure's order.", "The formation energy is relative to hcp Mg, fcc Ir and diamond Si.", "Our list of phases has no other structure of this formula, so none was compared."], "structure": {"cell": {"a": 7.015, "c": 3.705}, "sites": [["Mg", "1a", 0, 0, 0], ["Ir", "3j", 0.5339, 0.4661, 0], ["Ir", "3k", 0.1942, 0.8058, 0.5], ["Si", "1c", "1/3", "2/3", 0], ["Si", "3k", 0.806, 0.194, 0.5]], "relaxed_in": "r²SCAN", "before_relaxation": {"source": "a calculated one from the Alexandria database", "space_group": "P-6m2", "cell": {"a": 7.067, "c": 3.735}, "sites": [["Mg", "1a", 0, 0, 0], ["Ir", "3j", 0.534, 0.466, 0], ["Ir", "3k", 0.1939, 0.8061, 0.5], ["Si", "1c", "1/3", "2/3", 0], ["Si", "3k", 0.8055, 0.1945, 0.5]]}}, "values": {"formation_energy_eV_per_atom": -0.686, "energy_above_hull_meV_per_atom": 9, "cohesive_energy_eV_per_atom": 6.42, "band_gap_eV": 0.0, "states_at_fermi_level_per_eV_per_atom": 0.28, "unenhanced_sommerfeld_coefficient_mJ_per_K2_per_mol_of_atoms": 0.65, "density_g_per_cm3": 13.56, "volume_Å3_per_atom": 14.36, "magnetic_order": "none", "formation_energy_with_spin_orbit_eV_per_atom": -0.657, "band_gap_with_spin_orbit_eV": 0.0, "states_at_fermi_level_with_spin_orbit_per_eV_per_atom": 0.32, "dimensions_of_bonding": 3, "is_polar": false, "nearest_neighbours_Å": {"Ir–Si": 2.36, "Mg–Si": 3.0}, "neighbours": {"Mg": "6 Si at 3.00 Å and 6 Ir at 3.00 Å", "Ir1": "5 Si (1 at 2.44 and 4 at 2.48 Å) and 6 Ir (2 at 2.79 and 4 at 2.85 Å)", "Ir2": "4 Si (2 at 2.36 and 2 at 2.51 Å), 6 Ir (4 at 2.85 and 2 at 2.93 Å) and 2 Mg at 3.00 Å", "Si1": "9 Ir (3 at 2.44 and 6 at 2.51 Å) [tricapped trigonal prism]", "Si2": "6 Ir (2 at 2.36 and 4 at 2.48 Å), 2 Si at 2.93 Å and 2 Mg at 3.00 Å"}, "shortest_distances_of_other_pairs_Å": {"Mg–Mg": 3.71}, "lowest_mixture_of_other_formulas": [{"formula": "Mg4Ir13Si9", "space_group": "Pmmn", "share_of_atoms": 0.525, "formation_energy_eV_per_atom": -0.713, "structure_is_by_analogy": true}, {"formula": "Ir3Si2", "space_group": "P-3m1", "share_of_atoms": 0.404, "formation_energy_eV_per_atom": -0.68, "structure_is_by_analogy": true}, {"formula": "MgIr4Si2", "space_group": "Pnma", "share_of_atoms": 0.071, "formation_energy_eV_per_atom": -0.646, "structure_is_by_analogy": true}], "energy_above_that_mixture_meV_per_atom": 9}, "notes_on_the_results": {"notes": ["The relaxed crystal is itself among the listed phases, one from Alexandria.", "No lower state came from starting with parallel spins."]}, "run_times": {"relaxation_and_ground_state": ["The learned potential PET-MAD, first guess at the structure, which DFT may not use (11 atoms): 12 s on 4 vCPUs (AMD EPYC).", "Our DFT code, r²SCAN single point, 5 runs (11 atoms): from 10 s (250 k-points, light settings) to 20 s (637 k-points) on 4 vCPUs (AMD EPYC), summing to 84 s.", "Our DFT code, r²SCAN relaxation (11 atoms, 270 k-points, 5 steps): 25 s on 4 vCPUs (AMD EPYC).", "Our DFT code, r²SCAN relaxation (11 atoms, 637 k-points, 5 steps): 12 s on 16 vCPUs (AMD EPYC).", "Our DFT code, r²SCAN single point with band energies (11 atoms, 396 k-points, bands at 148 k-points): 13 s on 16 vCPUs (AMD EPYC).", "Our DFT code, r²SCAN single point with density of states (11 atoms, 128 k-points, 1,024-point k-mesh for the density of states): 24 s on 4 vCPUs (AMD EPYC).", "Our DFT code, r²SCAN+SOC single point with density of states (11 atoms, 128 k-points, 1,024-point k-mesh for the density of states): 24 s on 16 vCPUs (AMD EPYC).", "Together these used 23 vCPU-minutes."]}}